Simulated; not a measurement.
{"formula": "Cs2CoS2", "space_group": "Ibam", "property": "magnetic ground state among collinear orders", "method": {"name": "r²SCAN+rVV10", "program": "dft", "known_error": "On insulators without a U in our tests, it told rightly whether a magnet has a net moment or is an antiferromagnet in 124 of 135, missed measured ordered moments by 0.4 μB on average, and gave an order to 9 of 22 that really have none. Its competing phases and elements may have used one too. Put on one zero, their energies agreed within 0.13 meV per atom in nine of ten, but about one magnetic run in fifty ended in another state."}, "notes": ["The moments are spins alone, and a site's is that within a sphere whose radius is about 0.4 of its atom's shortest bond.", "Without a U, the gap in r²SCAN+rVV10 of a compound with moments on an open d shell can be several times too narrow."], "caution": "Some of these results are doubtful; see the notes after them.", "values": {"magnetic_order": "antiferromagnetic", "kind_of_order_is_decided_in_this_method": true, "net_moment_μB_per_formula_unit": 0.0, "site_moments_μB": {"Co": [2.27, -2.27]}, "list_of_orders": [{"order": "the ground state's order (spins opposed in all of the Co–Co pairs at 3.14 Å, none at 7.17 Å and none at 7.76 Å)", "energy_meV_per_magnetic_atom": -100}, {"order": "spins opposed in all of the Co–Co pairs at 3.14 Å, all at 7.17 Å and half at 7.76 Å", "energy_meV_per_magnetic_atom": -100}, {"order": "spins opposed in all of the Co–Co pairs at 3.14 Å, none at 7.17 Å and all at 7.76 Å", "energy_meV_per_magnetic_atom": -100}, {"order": "spins opposed in half of the Co–Co pairs at 3.14 Å, all at 7.17 Å and half at 7.76 Å", "energy_meV_per_magnetic_atom": -53}, {"order": "parallel spins", "energy_meV_per_magnetic_atom": 0}]}, "structure": {"cell": {"a": 7.165, "b": 13.72, "c": 6.248}, "sites": [["Cs", "8j", 0.163, 0.3493, 0], ["Co", "4a", 0, 0, 0.25], ["S", "8j", 0.1666, 0.0908, 0]], "relaxed_in": "r²SCAN+rVV10", "starting_structure": "a calculated one from the Materials Project"}, "ground_state": {"method": "r²SCAN+rVV10", "program": "dft", "energy_above_hull_meV_per_atom": 0}, "notes_on_the_results": {"notes": ["By their coarse meshes of k-points, the list's energies can be several meV off.", "Spins are opposed in all of the Co–Co pairs at 3.12 Å. The spins form alternating (001) layers, 3.1 Å apart.", "This is the lowest state found from nine collinear starts. The list's distances and energies, per Co, are from rougher runs with fewer k-points, on the structure relaxed from parallel spins. With the two compared states relaxed and with the full k-points, this state lies 107 meV per Co below parallel spins. The list leaves out further states, from −53 up."]}}